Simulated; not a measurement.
{"formula": "Sr3CaF8", "space_group": "I4/mmm", "property": "spin–orbit splittings at the band edges", "method": {"name": "r²SCAN with spin–orbit coupling", "program": "dft", "known_error": "In our tests on 11 semiconductors with no atom heavier than tellurium, r²SCAN's split-off energies were typically 5% under the measured ones (in Carrier and Wei, arXiv:cond-mat/0403409), while its gaps are usually too narrow, and its spin splittings have had only one test against measurement (Sakano et al., arXiv:1205.3005)."}, "notes": ["The bands, and so the gap, were made self-consistent with spin–orbit coupling, with no atom moved.", "The crystal has an inversion, which with time reversal keeps every level twofold, so no band's spins are split.", "Coordinates of k are in the reciprocal axes of the conventional cell.", "The remaining notes are on the crystal's structure and ground state.", "The gap of a halide in r²SCAN is typically 25 to 35% too narrow, by our tests."], "structure": {"cell": {"a": 5.707, "c": 11.401}, "sites": [["Sr", "2a", 0, 0, 0], ["Sr", "4d", 0, 0.5, 0.25], ["Ca", "2b", 0, 0, 0.5], ["F", "16m", 0.243, 0.243, 0.3781]], "relaxed_in": "r²SCAN", "starting_structure": "a calculated one from the Alexandria database"}, "values": {"r²SCAN_gap_without_the_coupling_eV": 7.62, "r²SCAN_gap_with_the_coupling_eV": 7.62, "valence_top_at": "zone-boundary point k = (0, 0, 1)", "conduction_bottom_at": "Γ", "valence_spin_splitting_meV": 0, "valence_spin_splitting_coefficient_α_eV_Å": 0, "conduction_spin_splitting_meV": 0, "conduction_spin_splitting_coefficient_α_eV_Å": 0}, "ground_state": {"method": "r²SCAN", "program": "dft", "energy_above_hull_meV_per_atom": 10, "magnetic_order": "none"}, "notes_on_the_results": {"notes": ["Without the coupling, neither edge is a threefold level that lies clear of the other bands, so no split-off energy is given."]}, "run_times": {"this_property": ["r²SCAN+SOC single point with band energies (12 atoms, 75 k-points, with a search for the band edges over many further k-points): 12 s on 16 vCPUs (AMD EPYC)."]}}